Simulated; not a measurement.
{"formula": "Sr2Ga2Al3", "space_group": "C2/m", "property": "Bader charges", "method": {"name": "r²SCAN, with Bader's analysis of the density", "program": "our DFT code", "known_error": "In our tests on over 100 crystals, our DFT code's and VASP's mean charges of an element differed by 0.01 e in the median, and by about 0.3 e at most, in perchlorates, where our DFT code's match a calculation with all the electrons."}, "notes": ["Sites are numbered by element in the order of the structure's list, and are given only where an element's atoms differ by 0.05 e or more.", "A Bader charge is not an oxidation state: in a salt it's usually smaller, and in an alloy it also counts how the atoms share the space.", "Our own script averages the atoms' charges, and gives any maximum of the density on a bond between two like atoms of a non-metal or metalloid to those atoms.", "Electrons between the atoms, as in an electride, count as an atom's unless the density has a maximum there."], "values": {"mean_charges_e": {"Sr": 1.34, "Ga": -1.44, "Al": 0.07}, "charges_of_unlike_sites_e": {"Al1": 0.0, "Al2": 0.1}, "mean_basin_volumes_Å3": {"Sr": 21.2, "Ga": 33.3, "Al": 22.6}}, "structure": {"cell": {"a": 12.134, "b": 4.231, "c": 7.048, "beta": 102.26}, "sites": [["Sr", "4i", 0.3297, 0, 0.2595], ["Ga", "4i", 0.3847, 0, 0.8034], ["Al", "2a", 0, 0, 0], ["Al", "4i", 0.0635, 0, 0.3751]], "relaxed_in": "r²SCAN", "starting_structure": "a calculated one from the Alexandria database"}, "ground_state": {"method": "r²SCAN", "program": "our DFT code", "energy_above_hull_meV_per_atom": 89, "magnetic_order": "none"}, "run_times": {"this_property": ["Our DFT code, r²SCAN single point with Bader charges (7 atoms, 560 k-points): 15 s on 16 vCPUs (AMD EPYC)."]}}